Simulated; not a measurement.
{"formula": "Cs3Tb2DyS6", "space_group": "C2/m", "property": "point defect", "of": {"defect": "S vacancy", "site": ["S", "4i", 0.2291, 0, 0.6835]}, "method": {"name": "HSE06 supercell at one k-point, with the atoms held where r²SCAN+rVV10 left them after a search in PBEsol, and corrected for its size", "program": "VASP 6.6.1, with our DFT code for the band gap and the permittivities, and pydefect 0.10.1 for the correction", "known_error": "Seven anion vacancies' levels were 0.5 eV from measured ones on average."}, "notes": ["VASP then ran HSE06 on three of the defect's structures and on the perfect cell, with the atoms held. Those are the states that were stable in r²SCAN or might become so, and the hybrid hasn't tested any other charge. The valence-band top is the perfect cell's highest level, moved by r²SCAN's step from its k-point to the true top, and the gap of 3.0 eV is HSE06's by our DFT code. The 4f electrons of Tb and Dy are held in the core, so any band edge, level or trapping that they would bring is left out.", "The remaining notes are on the crystal's structure and ground state.", "Tb and Dy are calculated as trivalent, with their 4f electrons held in the core, so those moments and levels are left out. Their PAW files are pslibrary's, regenerated with an added f projector that was set by agreement with VASP.", "The gap in r²SCAN+rVV10 is usually too narrow, but the 4f levels that are left out, above all Pr's and Tb's, can really lie inside a wide gap, and make the real one narrower still."], "caution": "Some of these results are doubtful; see the notes after them.", "structure": {"cell": {"a": 7.043, "b": 12.2, "c": 8.36, "beta": 106.31}, "sites": [["Cs", "2a", 0, 0, 0], ["Cs", "4g", 0, 0.3331, 0], ["Tb", "4h", 0, 0.1666, 0.5], ["Dy", "2d", 0, 0.5, 0.5], ["S", "4i", 0.2291, 0, 0.6835], ["S", "8j", 0.2271, 0.334, 0.6833]], "relaxed_in": "r²SCAN+rVV10", "starting_structure": "a calculated one from the Alexandria database"}, "values": {"host_band_gap_eV": 2.99, "stable_charges": [2, 1, 0], "further_charges_may_be_stable": true, "transition_levels": [{"charges": "+2/+1", "above_valence_band_eV": 2.05, "below_conduction_band_eV": 0.95}, {"charges": "+1/0", "above_valence_band_eV": 2.97, "below_conduction_band_eV": 0.02}]}, "ground_state": {"method": "r²SCAN+rVV10", "program": "our DFT code", "energy_above_hull_meV_per_atom": 3, "magnetic_order_without_4f_moments": "none"}, "notes_on_the_results": {"notes": ["Charges from +2 to 0 were calculated, in a supercell of 48 atoms whose images lie 11.7 Å apart. There, at one mean-value k-point, away from Γ, VASP relaxed six defect structures with PBEsol, and then, with r²SCAN+rVV10, the best at each charge that the defect held. A relaxation stops, often at its first step in the second functional, once it is predicted to gain under 4 meV more in the first or 8 meV in the second, and that gain is counted. One that runs out of steps may have up to 50 meV left. The size correction (after Kumagai and Oba) uses a static permittivity of 8.8 to 13.4 by axis. Of two sites it is on the one that is lowest at a charge of +2, by 0.00 eV in PBEsol. Its other charges were started only there, and on another site its levels may differ.", "As the Fermi level rises through the gap, the defect's charge goes from +2 to +1, then 0. (+2/+1) lies 2.05 eV above the valence-band top and 0.95 eV below the conduction-band bottom. (+1/0) lies 2.97 eV above the valence-band top and 0.02 eV below the conduction-band bottom. No negative state was found to be stable in the gap.", "Counting from the valence-band top, the study from r²SCAN+rVV10's energies, in the same gap, has (+2/+1) at 1.89 eV; (+1/0) at 2.93 eV.", "At a charge of +2, its nearest Dy (at first 2.76 Å away) moves about 0.3 Å outwards, and its 2 nearest Tb (at first 2.77 Å away) move about 0.3 Å outwards. At a charge of +1, with one unpaired electron and 76% of the atoms' spin on one Dy and two Tb, its nearest Dy (at first 2.76 Å away) moves about 0.15 Å outwards, and its 2 nearest Tb (at first 2.77 Å away) move about 0.1 Å outwards. At a charge of 0, its nearest Dy (at first 2.76 Å away) moves about 0.05 Å outwards, and its 2 nearest Tb (at first 2.77 Å away) move by under 0.05 Å on average.", "No run was made at a negative charge, since the search stops where PBEsol shows no level of the defect's own for more electrons, so such a state isn't ruled out.", "HSE06 often makes so wide a gap too narrow, by a few tenths of an eV or, in the widest, by over 2 eV, so levels may lie further from one edge or both than is given, and one just inside the true gap may be missed."]}, "run_times": {"this_property": ["Our DFT code, r²SCAN single point, 2 runs (12 atoms): 14 s (30 k-points) and 31 s (108 k-points) on 4 vCPUs (Intel Xeon).", "Our DFT code, r²SCAN single point with band energies, 2 runs (12 atoms, 30 k-points): 10 s (bands at 51 k-points) and 17 s (bands at 77 k-points) on 16 vCPUs (Intel Xeon).", "Our DFT code, r²SCAN single point with band energies, 2 runs (12 atoms): 23 s (4×4×4 k-mesh, bands at 4 k-points) and 28 s (30 k-points, bands at 36 k-points) on 4 vCPUs (Intel Xeon).", "Our DFT code, HSE06 single point with band energies (12 atoms, 30 k-points, bands at 3 k-points): 3.1 min on 16 vCPUs (Intel Xeon).", "Our DFT code, r²SCAN DFPT Γ-point phonons, permittivity and Born charges with their ground state (12 atoms, 48 k-points, 4×4×4 k-mesh for the field's response in a reduced basis, 288-point k-mesh for the sum of the electric susceptibility): 9.8 min on 16 vCPUs (Intel Xeon).", "pydefect, finite-size charge corrections, 8 runs: 1 to 3 s each on 4 vCPUs, summing to 17 s.", "Its runs, timed or not, include those on the perfect crystal, and the semilocal search for the defect's structures."]}}